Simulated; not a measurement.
{"formula": "La2Rh5Cu2Sb", "space_group": "P4/mbm", "property": "plasma frequency and Fermi velocity", "method": {"name": "r²SCAN", "program": "The DFT code and BoltzTraP2 26.3.1", "known_error": "In our tests on 28 metals, its plasma frequencies missed the measured ones by 13% in the median and were mostly too high, most of all in the magnets Fe and FeSn, at 1.7 and 2.6 times the measured."}, "notes": ["BoltzTraP2 interpolated the bands from 2695 irreducible k-points. The sums over the Fermi surface are at 300 K, without spin–orbit coupling. The plasma frequency is Drude's, unscreened. All electrons are taken to have one mean free path λ, which isn't calculated. Correlations that make electrons heavier are left out."], "structure": {"cell": {"a": 9.529, "c": 3.815}, "sites": [["La", "4g", 0.1742, 0.6742, 0], ["Rh", "2c", 0, 0.5, 0.5], ["Rh", "8j", 0.0687, 0.2094, 0.5], ["Cu", "4g", 0.3774, 0.8774, 0], ["Sb", "2a", 0, 0, 0]], "relaxed_in": "r²SCAN", "starting_structure": "a calculated one from the Alexandria database"}, "values": {"plasma_frequency_eV": 3.02, "rms_fermi_velocity_1e5_m_per_s": 2.93, "resistivity_times_mean_free_path_1e-16_ohm_m2": 17.9, "lowest_plasma_frequency_eV": 2.63, "highest_plasma_frequency_eV": 3.67, "resistivity_times_mean_free_path_along_best_axis_1e-16_ohm_m2": 12.9, "resistivity_times_mean_free_path_along_worst_axis_1e-16_ohm_m2": 22.2}, "ground_state": {"method": "r²SCAN", "program": "dft", "energy_above_hull_meV_per_atom": 40, "magnetic_order": "none"}, "notes_on_the_results": {"notes": ["The plasma frequency is 2.63 eV in the ab plane and 3.67 along c, with a root mean square of 3.02. On their own k-mesh, these sums have 0.70 states per eV and atom at the Fermi level.", "The resistivity times λ is 22.2 × 10⁻¹⁶ Ω m² in the ab plane and 12.9 along c, with a harmonic mean of 17.9."]}, "run_times": {"this_property": ["r²SCAN single point with band energies, 16 runs (20 atoms, 126 k-points): from 19 s (bands at 36 k-points) to 98 s (bands at 320 k-points) on 16 vCPUs, summing to 18 min.", "BoltzTraP2, band interpolation and Boltzmann transport, 6 runs (20 atoms): from 2 s (13 bands, 36 irreducible k-points) to 56 s (13 bands, 2,695 irreducible k-points) on 4 vCPUs (AMD EPYC), summing to 78 s.", "Together these used 4.8 vCPU-hours."]}}